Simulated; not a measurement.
{"material": "amorphous TiO₂", "defect": "electrons trapped by the film itself, singly and as a closed-shell pair", "method": "These results are calculated by density functional theory, in the hybrid HSE06 unless a key names another functional. The film is modelled by 6 periodic cells, with no surface, which were chosen from 8 for a low energy and a wide gap. First the learned potential PET-MAD-S 1.6 quenched them from the melt at about 50 K/ps, with springs to keep hot anions from pairing. r²SCAN then aged each by keeping whichever of over 100 local disturbances lowered it, and r²SCAN+rVV10 relaxed it to zero stress. Plain r²SCAN then relaxed its atoms once more. Each site is one cell, with the deepest trap that was found in it at each charge. A pair can lie elsewhere than a single carrier, or switch several bonds, so U needn't be one trap's. Our plane-wave PAW DFT code relaxed each charge at fixed volume and spin, first in r²SCAN (500 eV) from distorted starts and from the neighbouring charges' structures, and then in HSE06 (450 eV) from the best of those, at Γ. Spin–orbit coupling and zero-point motion are left out. Charged cells have Kumagai and Oba's correction, and vertical levels that of Gake et al., both in our own code, with the film's dielectric constants from perturbation theory in r²SCAN, at Γ in one to three of its cells.", "known_error": "In our tests, mostly on vacancies, H and main-group guests in oxides and nitrides, a site's thermodynamic level in HSE06 moved by 0.05 eV in VASP at the same structures (root mean square), by 0.2 in a cell four times as large, and by 0.2 with 60% more starts, which moved a mean of six sites by 0.1. Most hardly moved, and a few by 1 eV or more. Those starts moved HSE06's vertical levels by 0.4 eV, and formation energies in both HSE06 and r²SCAN by 0.2, apart from two sites in Si₃N₄. Where we compared them, HSE06's gaps of such cells lay from about 1.5 eV under measured ones (SiO₂ and AlN) to about 1 over (Nb₂O₅), so whether a level near an edge is in a real film's gap isn't settled.", "check_against_measurements": "In HSE06, eleven vertical levels in amorphous oxides were 0.9 eV from measured absorption, photoemission and detrapping energies (root mean square), which misses our bar of 0.6, though an absorption also has the attraction that these leave out. The error in a change was 1.2 eV, against 2.1 for predicting none. HSE06's thermodynamic levels in two silicate glasses failed against redox potentials in melts: under 80% of pairs were in order, and changes were worse than predicting none. A melt compensates each charge and these cells don't, and the errors follow the defect's charge, by about 1 eV for each unit.", "definitions": "A level is the Fermi level at which two relaxed charges are equal in energy, whatever barrier lies between them. A vertical level keeps the atoms of its first charge, and has no attraction between electron and hole. Each method's edges are its own highest filled and lowest empty levels of the same cell with nothing added. They can be tail states, and they and the film's own traps can lie on the miscoordinated atoms that a fast quench leaves. U is the level at which a charge gains an electron less that at which it loses one. A carrier counts as spread if under about half of it lies in a sphere of 15 atoms' volume. So small a cell can't hold a shallow, hydrogen-like state. A state with no unpaired electron is spin-restricted. Each method has its own state of each charge, which is the lowest that it found, except that one with a spread carrier has to be 0.7 eV lower to count. Charges that weren't tried can be lower, as the film itself can trap further carriers. A bond is any contact within 0.45 Å of the covalent radii's sum that no third atom bridges at over 80°. An atom's spin or share is that in its Voronoi cell.", "charges_tried": ["0", "−1", "−2"], "site": "4 of 6", "the_host_cells_atoms_by_number_of_bonds_in_r2scan": {"O": {"2": 16, "3": 46, "4": 10}, "Ti": {"4": 2, "5": 7, "6": 22, "7": 5}}, "structure_before_relaxing_made_from_the_r2scan_host": {"lattice_angstrom": [[10.589, 0.21, 0.247], [0.209, 10.843, 0.093], [0.248, 0.098, 10.787]], "positions_angstrom": {"O1": [4.36, 4.48, 0.69], "O2": [4.4, 3.55, 3.91], "O3": [6.6, 5.68, 9.8], "O4": [8.26, 1.69, 6.59], "O5": [0.23, 1.23, 9.55], "O6": [7.53, 3.65, 0.26], "O7": [5.27, 7.75, 9.95], "O8": [6.3, 8.4, 4.4], "O9": [2.71, 1.0, 9.96], "O10": [9.65, 1.86, 1.42], "O11": [5.15, 6.38, 3.42], "O12": [9.17, 4.1, 5.79], "O13": [9.73, 1.47, 4.36], "O14": [2.16, 7.64, 7.29], "O15": [6.7, 1.44, 4.33], "O16": [5.92, 8.26, 1.43], "O17": [1.65, 4.91, 0.65], "O18": [1.21, 3.0, 5.16], "O19": [9.97, 8.36, 7.82], "O20": [5.02, 11.01, 8.32], "O21": [1.53, 2.36, 2.55], "O22": [9.52, 4.67, 0.93], "O23": [6.15, 6.33, 6.13], "O24": [5.36, 10.74, 5.59], "O25": [3.48, 8.51, 4.7], "O26": [8.58, 3.46, 3.26], "O27": [1.55, 10.95, 1.4], "O28": [8.72, 2.81, 9.04], "O29": [8.7, 8.13, 2.75], "O30": [2.65, 4.91, 3.05], "O31": [4.94, 8.17, 7.07], "O32": [1.84, 6.01, 9.26], "O33": [10.25, 10.26, 3.14], "O34": [4.23, 5.68, 8.46], "O35": [10.91, 2.48, 7.53], "O36": [5.1, 2.55, 6.89], "O37": [10.17, 9.68, 0.49], "O38": [9.34, 7.13, 9.93], "O39": [0.26, 6.91, 0.8], "O40": [6.67, 3.71, 5.25], "O41": [6.74, 1.2, 0.63], "O42": [2.88, 9.31, 10.65], "O43": [2.73, 1.71, 7.47], "O44": [11.11, 8.79, 5.41], "O45": [5.82, 2.89, 9.52], "O46": [7.45, 5.16, 7.65], "O47": [3.3, 1.69, 4.91], "O48": [8.9, 10.67, 8.82], "O49": [8.42, 9.99, 5.31], "O50": [7.3, 6.3, 1.31], "O51": [4.2, 1.84, 1.37], "O52": [4.95, 10.31, 0.23], "O53": [2.67, 10.22, 6.71], "O54": [0.58, 3.67, 9.79], "O55": [10.02, 5.3, 8.28], "O56": [1.89, 4.13, 7.5], "O57": [6.98, 10.3, 2.7], "O58": [10.8, 6.26, 3.55], "O59": [3.26, 3.32, 9.47], "O60": [7.68, 5.84, 3.73], "O61": [0.97, 5.72, 5.89], "O62": [1.43, 8.18, 2.59], "O63": [10.82, 11.07, 6.74], "O64": [1.62, 10.93, 4.31], "O65": [6.15, 3.85, 2.23], "O66": [8.93, 6.74, 6.02], "O67": [0.88, 9.55, 8.85], "O68": [3.35, 6.85, 1.35], "O69": [7.35, 7.69, 8.48], "O70": [3.64, 5.91, 5.79], "O71": [7.95, 9.17, 10.67], "O72": [3.68, 9.83, 2.31], "Ti73": [6.67, 10.25, 0.93], "Ti74": [4.72, 7.19, 5.14], "Ti75": [4.5, 4.93, 2.55], "Ti76": [3.33, 4.97, 10.17], "Ti77": [9.33, 1.34, 7.91], "Ti78": [10.54, 7.0, 5.12], "Ti79": [0.19, 1.1, 2.45], "Ti80": [3.29, 0.39, 0.86], "Ti81": [7.06, 7.41, 10.6], "Ti82": [7.59, 5.26, 5.56], "Ti83": [10.26, 8.7, 2.05], "Ti84": [9.67, 3.01, 10.75], "Ti85": [5.87, 6.61, 8.03], "Ti86": [2.47, 3.14, 3.86], "Ti87": [4.48, 9.92, 6.96], "Ti88": [1.69, 1.22, 5.97], "Ti89": [2.62, 5.83, 7.33], "Ti90": [1.63, 6.22, 1.99], "Ti91": [8.24, 2.57, 4.84], "Ti92": [4.11, 8.37, 0.59], "Ti93": [1.15, 9.03, 7.07], "Ti94": [7.24, 4.03, 9.18], "Ti95": [2.43, 9.41, 3.56], "Ti96": [5.74, 2.72, 0.76], "Ti97": [8.95, 6.79, 8.0], "Ti98": [1.48, 10.5, 10.35], "Ti99": [6.82, 10.24, 4.49], "Ti100": [10.8, 4.31, 6.84], "Ti101": [9.6, 9.2, 9.55], "Ti102": [10.9, 5.87, 10.48], "Ti103": [1.59, 2.42, 8.87], "Ti104": [5.2, 2.29, 5.07], "Ti105": [4.44, 1.93, 8.4], "Ti106": [7.01, 7.44, 2.92], "Ti107": [10.11, 10.49, 5.02], "Ti108": [7.96, 4.62, 2.05]}}, "gap_in_hse06_ev": 4.23, "gap_in_r2scan_ev": 2.96, "levels": [{"charges": "0/−1", "above_valence_edge_in_hse06_ev": 3.43, "below_conduction_edge_in_hse06_ev": 0.81, "above_valence_edge_in_r2scan_ev": 2.87}, {"charges": "−1/−2", "above_valence_edge_in_hse06_ev": 4.52, "below_conduction_edge_in_hse06_ev": -0.29, "above_valence_edge_in_r2scan_ev": 3.12, "notes_on_hse06": ["Here it lies above the conduction edge, so charge −2 is at best metastable."]}, {"charges": "0/−2", "above_valence_edge_in_hse06_ev": 3.98, "below_conduction_edge_in_hse06_ev": 0.26, "above_valence_edge_in_r2scan_ev": 3.0}], "vertical_levels": [{"from_charge": "−1", "to_charge": "0", "above_valence_edge_in_hse06_ev": 2.51, "below_conduction_edge_in_hse06_ev": 1.73}, {"from_charge": "−2", "to_charge": "−1", "above_valence_edge_in_hse06_ev": 3.7, "below_conduction_edge_in_hse06_ev": 0.53}], "u_by_charge_in_hse06_ev": {"−1": 1.1}, "states_in_hse06": [{"charge": "0", "unpaired_electrons": 0, "lowest_of_the_charges_tried_at_fermi_levels": "below 3.43 eV", "unpaired_electrons_tried_in_either_method": [0], "starts": {"HSE06": 1, "r²SCAN": 1}, "largest_force_ev_per_angstrom": 0.017}, {"charge": "−1", "unpaired_electrons": 1, "carriers": "bound", "lowest_of_the_charges_tried_at_fermi_levels": "above 3.43 eV", "correction_included_in_hse06_ev": 0.04, "atoms_with_most_spin": [{"atom": "Ti88", "spin": 0.86, "bonds": "O at 2.00, O at 2.07, O at 2.09, O at 2.10, O at 2.14, O at 2.20, O at 2.27 Å"}], "other_minima": [{"uncorrected_energy_over_this_in_hse06_ev": 0.19, "unpaired_electrons": 1}, {"uncorrected_energy_over_this_in_hse06_ev": 0.3, "unpaired_electrons": 1}, {"uncorrected_energy_over_this_in_hse06_ev": 0.51, "unpaired_electrons": 1}], "unpaired_electrons_tried_in_either_method": [1], "starts": {"HSE06": 6, "r²SCAN": 9}, "largest_force_ev_per_angstrom": 0.017, "relaxed_positions_of_atoms_that_moved_over_0.15_angstrom": {"O24": [5.34, 10.55, 5.61], "O47": [3.44, 1.74, 4.82]}}, {"charge": "−2", "unpaired_electrons": 0, "carriers": "bound", "correction_included_in_hse06_ev": 0.12, "trapped_pairs": [{"what": "a pair of electrons", "mainly_on": [{"atom": "Ti105", "share": 0.26, "bonds": "O at 1.88, O at 1.89, O at 1.92, O at 2.09, O at 2.17, O at 2.22 Å"}, {"atom": "Ti103", "share": 0.22, "bonds": "O at 1.95, O at 1.97, O at 2.00, O at 2.03, O at 2.06, O at 2.10, O at 2.15 Å"}]}], "unpaired_electrons_tried_in_either_method": [0], "starts": {"HSE06": 1, "r²SCAN": 11}, "largest_force_ev_per_angstrom": 0.03, "relaxed_positions_of_atoms_that_moved_over_0.15_angstrom": {"Ti104": [5.15, 2.19, 5.18], "Ti105": [4.23, 1.88, 8.48]}}]}